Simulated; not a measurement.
{"formula": "C6H8Ag5N3O11S2", "space_group": "C2/m", "property": "effective masses", "method": {"name": "r²SCAN+rVV10 without spin–orbit coupling or phonons, as the bare bands' conductivity masses, averaged over each edge's carriers at 300 K", "program": "The DFT code and BoltzTraP2 26.3.1"}, "notes": ["A carrier's mass is the harmonic mean over directions.", "The distance to the next band is the least at one k-point, among the states within 0.1 eV of the edge.", "Values are capped at 50 mₑ. A heavier mass is only rough, and the interpolation's noise can make it far too light.", "Coordinates of k are in the reciprocal axes of the conventional cell.", "The remaining notes are on the crystal's structure and ground state.", "r²SCAN+rVV10 puts Cu's and Ag's filled d levels too high, so such a compound's gap is typically 0.6 to 1.1 eV too narrow, and can close."], "caution": "Some of these results are doubtful; see the notes after them.", "structure": {"cell": {"a": 11.501, "b": 22.507, "c": 5.807, "beta": 91.4}, "sites": [["Ag", "4i", 0.234, 0, 0.0644], ["Ag", "8j", 0.1335, 0.2619, 0.345], ["Ag", "8j", 0.2027, 0.3669, 0.8242], ["C", "4g", 0, 0.1412, 0], ["C", "4g", 0, 0.2648, 0], ["C", "8j", 0.0802, 0.171, 0.8688], ["C", "8j", 0.0867, 0.2346, 0.8702], ["O", "4h", 0, 0.3403, 0.5], ["O", "8j", 0.0614, 0.4244, 0.6444], ["O", "8j", 0.1331, 0.0682, 0.7059], ["O", "8j", 0.1535, 0.1538, 0.4532], ["O", "8j", 0.1654, 0.2634, 0.7602], ["O", "8j", 0.2084, 0.3617, 0.2289], ["N", "4h", 0, 0.3955, 0.5], ["N", "4i", 0.0945, 0, 0.2905], ["N", "4i", 0.3704, 0, 0.8274], ["H", "4g", 0, 0.0932, 0], ["H", "4g", 0, 0.3132, 0], ["H", "4i", 0.0136, 0, 0.2164], ["H", "4i", 0.3314, 0, 0.6682], ["H", "8j", 0.0761, 0.464, 0.1704], ["H", "8j", 0.0984, 0.0358, 0.3983], ["S", "8j", 0.1693, 0.13, 0.6891]], "relaxed_in": "r²SCAN+rVV10", "starting_structure": "a measured one from the Crystallography Open Database"}, "values": {"electron_mass_mₑ": 8.1, "electron_masses_by_direction_mₑ": {"along b": 6.8, "along [101]": 7.1, "at 25° from c": 12}, "electron_density_of_states_mass_mₑ": 8.3, "effective_density_of_conduction_states_at_300_K_per_cm3": 6e+20, "conduction_bottom_at": "near k = (0.42, 0, −0.25)", "distance_to_the_next_conduction_band_eV": 0.02, "hole_mass_mₑ": 4.0, "hole_masses_by_direction_mₑ": {"at 3° from c": 1.6, "at 3° from the normal to the bc plane": 7.5, "along b": "over 50"}, "hole_density_of_states_mass_mₑ": 5.6, "effective_density_of_valence_states_at_300_K_per_cm3": 3.3e+20, "valence_top_at": "zone-boundary point k = (0, 1, 0)", "distance_to_the_next_valence_band_eV": 0.0}, "ground_state": {"method": "r²SCAN+rVV10", "program": "dft", "energy_above_hull_meV_per_atom": 346, "magnetic_order": "none"}, "notes_on_the_results": {"notes": ["Holes, whose edge lies at the zone-boundary point k = (0, 1, 0): 1.63 mₑ at 3° from c, 7.52 at 3° from the normal to the bc plane and 640 along b, with a harmonic mean of 4.00. Their density-of-states mass, with all bands and valleys, is 5.60 mₑ. At the edge's own wavevector, the next band lies 0.08 eV lower. Among the states within 0.1 eV of the edge, that vertical distance falls to zero.", "HSE06 puts the valence top near k = (0.33, 1, 0), so the holes' masses may differ from these.", "The remaining notes are on the crystal's structure and ground state.", "Its volume ends 6% smaller than in the measured structure from which it began.", "The crystal's strongest bonds, judged by their lengths, formed layers before its relaxation, and now form a three-dimensional network."], "on_the_method": {"known_error": "We have no test on bands as narrow as its electrons' and holes', whose masses depend strongly on the functional, and whose real carriers often hop as small polarons."}}, "run_times": {"this_property": ["r²SCAN+rVV10 single point with band energies, 6 runs (70 atoms, 12 k-points): from 9 s (bands at 1 k-point) to 3.3 min (bands at 320 k-points) on 16 vCPUs, summing to 9.9 min.", "BoltzTraP2, band interpolation and Boltzmann transport (70 atoms, 9 bands, 441 irreducible k-points): 4 s on 4 vCPUs (AMD EPYC).", "Together these used 2.6 vCPU-hours."]}}